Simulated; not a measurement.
{"film": "amorphous In–Ga–Zn oxide (In:Ga:Zn = 1:1:2)", "defect": "a doubly ionised oxygen vacancy", "series": "Oxygen vacancies in whole cells of amorphous In–Ga–Zn oxides, from film to film", "method": "Plane-wave PAW DFT in our DFT code, at the one k-point (¼, ¼, ¼) and at the film's own fixed lattice. r²SCAN found the structures, with the middle of a smooth cutoff at 330 eV in the searches and then at 540 eV. HSE06, DD-PBE0 and HISS are single points at those structures, at 510 eV. DD-PBE0 has 1/ε∞ = 0.28 of exact exchange, by the film's calculated ε∞, and HISS is a double range-separated hybrid. An even number of electrons was relaxed without spin, and then tested for a lower magnetic state in r²SCAN, but not in the hybrids. \"HSE06, relaxed\" has each structure converged again in HSE06. The search alone was at the k-point (½, ½, ½). A site is named by the metals about its O in the perfect film. A vacancy's site is the O's place that is left over when all O are matched to those by the least movement. The vacancy was relaxed at every O, and again with each near O halfway into it. Further starts came from a learned potential, which relaxed nine hard shakes at every O, and annealed the 16 lowest sites for 16 ps at up to 900 K. The neutral vacancy was relaxed at every O and about the lowest ionised forms, with metals drawn together, but had no anneal of its own, which may raise the level. A neutral form counts only if it keeps its electrons, though one that gives them to the conduction band may lie lower. A minimum or a hop wasn't kept if its atoms that move over 0.5 Å (16 or more, for a neutral form) form a chain across the cell, and so join their own images. A glass can relax for good when it's disturbed. So at low or limiting minima the defect was undone and the film relaxed, and any gain of over 0.05 eV was added back there, and at each minimum that is nearer to that film than to the first. That test can miss a gain, so a low site may still owe some of its depth to one. It can also find a gain that a form hadn't taken, which puts that form too high. A vacancy's O was put back in its own place and in other holes, 24 of them for the lowest sites. Hops between those minima were then tried in rounds, the likeliest to carry the flow first, by nudged elastic bands, and each saddle was converged and relaxed down both sides. It gets the lesser of their gains, and lies no lower than either. A converged elastic band also joins its own ends, at its top, and a low one that failed to was run longer, with twice the images. A band can step over a narrow saddle or a gain, or pass through a minimum or a hop that spans the cell, and so may join its ends too low. A minimum's chain across the cell was counted from the first film. But once the search had ended, up to two refused minima of charge +2 were tested further, if they lay over 0.05 eV under the lowest and had no chain as counted from a film that had relaxed for good. Each was kept if it stayed that low after more tests for a gain, and also after allowing for its change against plain vacancies in a cell four times as large. A gain that those tests found was also added back at any kept minimum that is nearer to its film than to every earlier one. The long-range barrier is the top of the lowest way that was found from a site to its own periodic image, over the cell's lowest site, without the zero-point energy. The diffusivity D is that of one defect in equilibrium on the whole periodic network, as the mean of three axes. The search aims at the lowest way in any direction, so D is often that of one channel, which repeats from cell to cell. Rates are from harmonic transition-state theory with quantum modes and no thermal expansion, times Skodje and Truhlar's tunnelling factor for a parabolic barrier. A prefactor is one saddle's rate divided by exp(−barrier/kT), so it includes the zero-point energy, which the barrier leaves out. Every method's rate has r²SCAN's prefactor, in which any other mode within 15 cm⁻¹ of zero counts as 15. The modes are the whole cell's, at the search's settings. A site's share of the time includes its vibrations' free energy, and a rate from the lowest site counts only for that site's share. Only the sites and saddles that matter most were converged at 540 eV, and have their own hybrids and modes. The rest keep the search's energies, moved as those moved on average, though a hybrid can reorder them by a few tenths of an eV. A linear fit of ours, of the hybrids' energies to interatomic distances, then picked any further minima of charge +2 that a hybrid might put under the lowest, and up to three of those were converged too. One was passed over if it lay in another relaxed film, or if its own or a neighbour's undoing showed a gain in r²SCAN, or by that fit one of over half its depth in a hybrid. No value is the fit's. It also picked saddles to converge, where their assumed heights made a hybrid's way across seem too low or too high. A step's free energy is never taken as lower than that of either end. Where unconverged minima more than halved D in that way, the weightiest were converged too. A missed hop would make D too low, and a missed deeper site too high. A real film also has rarer and deeper sites than one cell, and other defects that trap, so fewer defects should move more slowly there. A formation energy has the Fermi level at the same method's conduction edge, with the atoms at rest, counts O from ½O₂ and H from ½H₂, and has Kumagai and Oba's correction for a charge's images, as the mean over the cell's converged structures at that charge. The level is the Fermi level at which the lowest forms that were found at the two charges tie, wherever they lie in the cell. It's counted from that edge, so one in the gap is negative. D is the vacancy's, as the net flow of O that it carries, and not a tracer's. D at the edge is for the Fermi level at the conduction edge, if the ionised vacancy freely becomes the cell's lowest neutral one, which is assumed not to move. That one's hops would raise it, and a lower neutral form would lower it. It leaves out the charge +1, and the change in vibrations between those two. In, Ga and Zn count as bonded to O within 2.65, 2.35 and 2.5 Å, and to H within 2.45, 2.2 and 2.25. A bond to O is broken or made if it passes that by 0.15 Å on both sides. Each quantity is over those cells that have it. Without the gains that were added back, r²SCAN's mean barrier in the search would be 1.43 eV and not 1.28.", "film's_making": "The film is modelled by 8 cubic, periodic and stoichiometric cells of 162 atoms, with no surface and no hydrogen of their own. A learned potential cooled each from a melt, at 30 K/ps from 1,900 to 700 K, at no pressure. Most compositions were cooled more slowly, but those like this one then tend to crystallise. r²SCAN relaxed the cells to zero pressure, though a cube keeps a shear stress of about 1 GPa, and aged them: it put a vacancy (neutral, and +2) or a proton at each O, or a hydride beside each metal atom, relaxed, undid that and relaxed again, and kept any form that was over 0.04 eV lower with no O–O or metal–metal bond. A wider search can still find lower ones. A sputtered or ALD film isn't made so, and its structure may differ.", "known_errors": {"sites": "In six cells of different compositions, r²SCAN's search for the ionised vacancy went on with more starts at every O, about 65% more hops and a longer anneal at 1,000 K, which lowered the lowest site in two, by 0.05 and 0.15 eV (2 and 10% of the long-range barrier). None of those cells was of lowered density. A minimum that is nearer to several relaxed films than to the first takes the greatest of their gains, which may be too much. At the search's own sites every method takes r²SCAN's gain, which the lowest has in about a third of the cells. Some of a site's depth in a hybrid may be a gain of the film's that r²SCAN lacks. The remaining tests were of defects at single sites in such films. Forms in five compositions were relaxed again in cells eight times as large, in r²SCAN at the lower cutoff and with no new search. Some bare vacancies then gave their electrons to the band, and fell by 0.4 to 1.5 eV (30% of r²SCAN's gap or more), so the small cell can hold forms that a film wouldn't. They were all three neutral ones whose filled level lay within 0.3 eV of the conduction edge, three of 13 from there to 0.7, and seven of nine at +1 within 0.6, but none of 13 deeper forms. With electrons kept at the defect, 39 levels moved by 0.05 eV (root mean square; 4% of that gap), and 81 formation energies by 0.06, but 20 others, in which more than five atoms move over 0.5 Å, by 0.18 (15%). At the same structures, 16 r²SCAN levels differed in VASP by 0.04 eV, and 40 formation energies by 0.07 (root mean squares; 3 and 5% of the gap). From each method's conduction edge, 29 levels lay on average 0.57 eV higher in r²SCAN than in the RPA with G₀W₀'s edge, and 0.40 higher in HSE06 (19 and 14% of G₀W₀'s gap). DD-PBE0's and HISS's differed from the RPA's by 2 and 5% of it (root mean squares), though their gaps are 17% wider.", "diffusion": "An ionised vacancy's change fills much of so small a cell, so one cell's figures are rough. In six cells of different compositions, r²SCAN's search went on with more starts at every O, about 65% more hops and a longer anneal at 1,000 K. That found a lower way across in three, by 0.10 to 0.32 eV, and moved the barrier by 0.13 eV (root mean square; 9%) and D at 300 °C by 0.9 of a decade. In 12 cells the lowest site and the two weightiest saddles were converged again in a cell eight times as large, in r²SCAN at the lower cutoff and with no new search. The heights of 19 saddles moved by 0.27 eV (root mean square; 19% of the mean barrier), and by up to 0.8, while 5 didn't converge. None of those cells was of lowered density. A minimum that is nearer to several relaxed films than to the first takes the greatest of their gains, which may be too much. At the search's own sites every method takes r²SCAN's gain, which the lowest has in about a third of the cells. Some of a site's depth in a hybrid may be a gain of the film's that r²SCAN lacks. The remaining tests were of single hops in such films. At the full cutoff and with opposite finite differences, 12 hops' r²SCAN prefactors moved by 0.08 of a decade (root mean square; 20%), but the harmonic approximation itself wasn't tested. At the same structures, 31 r²SCAN barriers differed in VASP by 0.05 eV (root mean square; 6%). Against the RPA at the same structures, 36 barriers of defects with H were on average 12% lower in r²SCAN, and 7 to 8% in HSE06 and DD-PBE0, while HISS's scattered by 12%. For 24 of bare vacancies, the root mean square difference was 5% in HSE06 and DD-PBE0, 10% in r²SCAN and 14% in HISS."}, "lab_check": {"sites": "We found no measured thermodynamic level or formation energy of this defect in an amorphous film, so those and their trends with composition are unchecked. In crystalline ZnO, each method makes the vacancy deep, with no stable +1 charge, as is observed. Its filled level's depth there was 32% (1.0 eV) less than its absorption peak's energy in HSE06, which misses our bar of 0.8 eV, and 9 to 11% less in DD-PBE0 and HISS. With no bar set, 53 neutral vacancies' filled levels in amorphous InGaZnO₄ were compared with the mean optical depths of states in two sorts of transistor, which were put down to vacancies only by comparison with DFT. On average HSE06's were 17 and 31% too shallow, DD-PBE0's 36 and 13% too deep, and HISS's within 15%. HSE06's gap of amorphous InGaZnO₄ is 21% under measured ones, and DD-PBE0's and HISS's are 8 to 9% over.", "diffusion": "We found no measured barrier or rate that is known to be this defect's, so these values are unchecked. Models of films' anneals and transistors' drift that were built on like calculations have missed their tests against measurements."}, "density_g/cm³": 5.67, "cells": 8, "the level (+2/0) between a cell's lowest forms, from the conduction edge, in eV": {"cells": 8, "mean": {"r²SCAN": 0.25, "HSE06": 0.04, "DD-PBE0": -0.36, "HISS": -0.23, "HSE06, relaxed": 0.0}, "standard_deviation": {"r²SCAN": 0.13, "HSE06": 0.14, "DD-PBE0": 0.14, "HISS": 0.17, "HSE06, relaxed": 0.14}, "least": {"r²SCAN": 0.05, "HSE06": -0.18, "DD-PBE0": -0.59, "HISS": -0.49, "HSE06, relaxed": -0.21}, "most": {"r²SCAN": 0.45, "HSE06": 0.24, "DD-PBE0": -0.15, "HISS": 0.02, "HSE06, relaxed": 0.19}}, "a cell's lowest formation energy at charge +2, with the Fermi level at the conduction edge, in eV": {"cells": 8, "mean": {"r²SCAN": 2.15, "HSE06": 2.38, "DD-PBE0": 3.25, "HISS": 3.32, "HSE06, relaxed": 2.45}, "standard_deviation": {"r²SCAN": 0.23, "HSE06": 0.26, "DD-PBE0": 0.27, "HISS": 0.31, "HSE06, relaxed": 0.24}, "least": {"r²SCAN": 1.87, "HSE06": 1.97, "DD-PBE0": 2.81, "HISS": 2.8, "HSE06, relaxed": 2.08}, "most": {"r²SCAN": 2.54, "HSE06": 2.83, "DD-PBE0": 3.72, "HISS": 3.81, "HSE06, relaxed": 2.88}}, "a cell's lowest formation energy at charge 0, with the Fermi level at the conduction edge, in eV": {"cells": 8, "mean": {"r²SCAN": 2.65, "HSE06": 2.46, "DD-PBE0": 2.52, "HISS": 2.86, "HSE06, relaxed": 2.45}, "standard_deviation": {"r²SCAN": 0.18, "HSE06": 0.17, "DD-PBE0": 0.17, "HISS": 0.15, "HSE06, relaxed": 0.18}, "least": {"r²SCAN": 2.32, "HSE06": 2.14, "DD-PBE0": 2.21, "HISS": 2.62, "HSE06, relaxed": 2.13}, "most": {"r²SCAN": 2.9, "HSE06": 2.65, "DD-PBE0": 2.71, "HISS": 3.08, "HSE06, relaxed": 2.65}}, "the long-range barrier at charge +2, in eV": {"cells": 8, "mean": {"r²SCAN": 1.28, "HSE06": 1.34, "DD-PBE0": 1.38, "HISS": 1.53, "HSE06, relaxed": 1.34}, "standard_deviation": {"r²SCAN": 0.13, "HSE06": 0.16, "DD-PBE0": 0.16, "HISS": 0.24, "HSE06, relaxed": 0.16}, "least": {"r²SCAN": 1.02, "DD-PBE0": 1.19, "HISS": 1.26}, "most": {"r²SCAN": 1.45, "HSE06": 1.63, "DD-PBE0": 1.69, "HISS": 1.9, "HSE06, relaxed": 1.63}}, "D's activation energy from 100 to 400 °C, in eV": {"cells": 8, "mean": {"r²SCAN": 1.23, "HSE06": 1.25, "DD-PBE0": 1.28, "HISS": 1.47, "HSE06, relaxed": 1.25}, "standard_deviation": {"r²SCAN": 0.12, "HSE06": 0.2, "DD-PBE0": 0.2, "HISS": 0.25, "HSE06, relaxed": 0.19}, "least": {"r²SCAN": 0.96, "DD-PBE0": 1.06}, "most": {"r²SCAN": 1.34, "HSE06": 1.54, "DD-PBE0": 1.61, "HISS": 1.88, "HSE06, relaxed": 1.53}}, "the formation energy at charge +2 at the top of the lowest way of hops across a cell, with the Fermi level at the conduction edge, in eV": {"cells": 8, "mean": {"r²SCAN": 3.43, "HSE06": 3.73, "DD-PBE0": 4.63, "HISS": 4.85, "HSE06, relaxed": 3.79}, "standard_deviation": {"r²SCAN": 0.21, "HSE06": 0.2, "DD-PBE0": 0.2, "HISS": 0.19, "HSE06, relaxed": 0.19}, "least": {"r²SCAN": 3.19, "HSE06": 3.52, "DD-PBE0": 4.44, "HISS": 4.7, "HSE06, relaxed": 3.59}, "most": {"r²SCAN": 3.82, "HSE06": 4.11, "DD-PBE0": 5.03, "HISS": 5.25, "HSE06, relaxed": 4.15}}, "log10 of D, in cm²/s, at 100 °C": {"cells": 8, "mean": {"HSE06": -18.5, "DD-PBE0": -18.7, "HISS": -20.6, "HSE06, relaxed": -18.5}, "standard_deviation": {"r²SCAN": 1.5, "HSE06": 2.0, "DD-PBE0": 2.0, "HISS": 2.5, "HSE06, relaxed": 2.0}}, "log10 of D, in cm²/s, at 200 °C": {"cells": 8, "mean": {"r²SCAN": -14.8, "HSE06": -14.9, "DD-PBE0": -15.0, "HISS": -16.3, "HSE06, relaxed": -14.9}, "standard_deviation": {"r²SCAN": 1.2, "HSE06": 1.5, "DD-PBE0": 1.5, "HISS": 1.8, "HSE06, relaxed": 1.4}}, "log10 of D, in cm²/s, at 300 °C": {"cells": 8, "mean": {"r²SCAN": -12.5, "HSE06": -12.5, "DD-PBE0": -12.7, "HSE06, relaxed": -12.6}, "standard_deviation": {"r²SCAN": 1.0, "HSE06": 1.1, "DD-PBE0": 1.1, "HISS": 1.4, "HSE06, relaxed": 1.1}}, "log10 of D, in cm²/s, at 400 °C": {"cells": 8, "mean": {"r²SCAN": -10.9, "HSE06": -11.0, "DD-PBE0": -11.0, "HISS": -11.7, "HSE06, relaxed": -11.0}, "standard_deviation": {"r²SCAN": 0.9, "HSE06": 0.9, "DD-PBE0": 0.9, "HISS": 1.1, "HSE06, relaxed": 0.9}}, "log10 of D at the edge, in cm²/s, at 100 °C": {"cells": 8, "mean": {"HSE06": -19.1, "DD-PBE0": -28.1, "HISS": -26.6, "HSE06, relaxed": -19.4}, "standard_deviation": {"r²SCAN": 1.5, "HSE06": 2.3, "DD-PBE0": 3.2, "HISS": 3.3, "HSE06, relaxed": 2.4}}, "log10 of D at the edge, in cm²/s, at 200 °C": {"cells": 8, "mean": {"r²SCAN": -14.8, "HSE06": -15.2, "DD-PBE0": -22.2, "HISS": -21.0, "HSE06, relaxed": -15.5}, "standard_deviation": {"r²SCAN": 1.2, "HSE06": 1.6, "DD-PBE0": 2.5, "HISS": 2.5, "HSE06, relaxed": 1.7}}, "log10 of D at the edge, in cm²/s, at 300 °C": {"cells": 8, "mean": {"r²SCAN": -12.5}, "standard_deviation": {"r²SCAN": 1.0, "HSE06": 1.2, "DD-PBE0": 2.1, "HISS": 2.0, "HSE06, relaxed": 1.3}}, "log10 of D at the edge, in cm²/s, at 400 °C": {"cells": 8, "mean": {"r²SCAN": -11.0, "HSE06": -11.1, "DD-PBE0": -15.6, "HISS": -14.8, "HSE06, relaxed": -11.3}, "standard_deviation": {"r²SCAN": 0.9, "HSE06": 1.0, "DD-PBE0": 1.8, "HISS": 1.7, "HSE06, relaxed": 1.0}}, "r²SCAN's_energy_at_charge_+2_after_a_plain_relaxation,_over_its_cell's_mean,_by_the_metals_about_the_O_eV": {"InZn2": "-0.33, with a standard deviation of 0.67 over 21 sites", "Zn4": "-0.27, with a standard deviation of 0.61 over 25 sites", "In2Zn": "-0.25, with a standard deviation of 0.64 over 19 sites", "In3Zn": "-0.16, with a standard deviation of 0.70 over 29 sites", "In2Zn2": "-0.14, with a standard deviation of 0.63 over 81 sites", "InZn3": "-0.10, with a standard deviation of 0.62 over 60 sites", "InGaZn2": "-0.02, with a standard deviation of 0.71 over 87 sites", "InGaZn": "0.01, with a standard deviation of 0.60 over 83 sites", "In2GaZn": "0.02, with a standard deviation of 0.73 over 39 sites", "GaZn2": "0.05, with a standard deviation of 0.64 over 52 sites", "GaZn3": "0.08, with a standard deviation of 0.67 over 46 sites", "Ga2Zn": "0.18, with a standard deviation of 0.71 over 62 sites", "In2Ga": "0.19, with a standard deviation of 0.73 over 35 sites", "Ga2Zn2": "0.30, with a standard deviation of 0.86 over 13 sites", "InGa2": "0.31, with a standard deviation of 0.97 over 25 sites", "InGa2Zn": "0.33, with a standard deviation of 0.80 over 14 sites"}}